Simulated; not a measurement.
{"material": "amorphous Si₅₂Al₃₆B₁₂ oxide", "nominal_atomic_percent": {"Al": 13.04, "B": 4.35, "O": 63.77, "Si": 18.84}, "how_its_cells_were_made": "The learned potential PET-MAD-S 1.6 cooled 6 melts of about 101 atoms (starting temperature 4300 to 4500 K) at 120 K/ps, with its pressure corrected to DFT's, to 45% of their starting temperature, and then to 300 K in a few ps. VASP, in r²SCAN+rVV10 without spin, then relaxed each glass's atoms and volume at 0 K. Springs kept the hot anions from pairing. So fast a quench leaves more disorder than a real glass has, and the composition may really crystallise or unmix.", "cell": "Number 4 of 6. One cell's values scatter about the glass's.", "atoms_in_the_cell": {"Al": 13, "B": 5, "O": 65, "Si": 19}, "structure": {"method": "A learned potential's quench, last relaxed in r²SCAN+rVV10 by our DFT code.", "cubic_cell_side_angstrom": 11.225, "positions_angstrom": {"Al": [[4.16, 3.54, 2.0], [4.21, 1.08, 8.95], [3.82, 7.94, 5.27], [7.2, 8.55, 9.43], [1.8, 8.36, 6.91], [1.46, 3.27, 2.51], [9.68, 4.82, 8.88], [7.42, 2.97, 8.04], [3.42, 8.42, 9.68], [7.66, 3.84, 5.54], [8.26, 6.83, 6.76], [3.06, 5.72, 0.01], [10.07, 9.98, 10.46]], "B": [[6.31, 10.77, 7.79], [2.23, 3.19, 11.16], [3.0, 8.37, 1.26], [7.35, 5.16, 10.13], [9.66, 9.03, 2.01]], "O": [[0.39, 10.24, 9.72], [7.26, 1.65, 9.04], [3.12, 6.97, 6.8], [8.32, 9.07, 2.3], [2.63, 4.68, 2.66], [9.94, 5.86, 3.64], [10.56, 4.19, 5.58], [5.32, 4.83, 2.24], [5.28, 2.24, 1.72], [11.14, 3.51, 3.15], [7.64, 5.33, 6.31], [1.15, 6.71, 3.45], [6.75, 7.0, 1.71], [1.92, 0.88, 4.98], [9.1, 0.14, 10.22], [4.29, 1.97, 5.3], [7.17, 4.76, 0.18], [6.25, 3.1, 6.63], [4.97, 5.56, 8.27], [6.8, 0.57, 0.21], [5.19, 8.2, 9.41], [3.21, 9.13, 2.36], [8.14, 8.08, 5.53], [2.91, 6.95, 1.47], [2.95, 8.86, 0.03], [5.17, 0.23, 7.81], [1.07, 10.96, 7.24], [2.03, 2.9, 9.82], [10.6, 3.59, 8.12], [6.92, 10.38, 9.04], [3.34, 6.66, 9.71], [2.43, 9.14, 8.44], [10.78, 1.58, 6.12], [4.96, 6.01, 11.2], [10.45, 8.45, 3.01], [10.01, 5.14, 10.51], [6.91, 10.35, 6.65], [3.74, 6.75, 4.03], [9.28, 8.71, 9.31], [2.35, 4.77, 8.0], [7.92, 4.33, 9.12], [9.55, 6.43, 8.02], [7.18, 8.84, 11.15], [8.52, 3.67, 4.06], [1.44, 2.69, 0.88], [0.12, 7.25, 9.91], [10.81, 6.6, 1.28], [4.13, 11.19, 3.63], [4.35, 11.15, 0.99], [2.94, 2.34, 3.08], [3.97, 2.65, 7.95], [4.06, 4.5, 6.11], [8.61, 2.83, 6.73], [2.7, 0.34, 9.21], [1.38, 5.34, 11.11], [5.43, 8.41, 5.66], [2.48, 9.0, 5.49], [4.77, 1.76, 10.39], [1.65, 2.34, 7.17], [7.16, 7.96, 7.71], [6.87, 6.39, 9.71], [3.4, 3.93, 0.31], [5.78, 9.41, 2.27], [10.2, 9.45, 0.86], [0.15, 8.14, 7.42]], "Si": [[3.62, 5.53, 7.32], [6.12, 5.64, 1.15], [10.44, 7.73, 8.65], [2.35, 3.19, 8.31], [4.41, 10.25, 2.32], [1.57, 10.56, 8.75], [3.32, 1.23, 4.22], [2.63, 6.27, 3.02], [1.07, 1.06, 6.34], [7.57, 0.43, 10.03], [10.02, 4.28, 4.02], [5.14, 6.54, 9.59], [10.88, 6.92, 2.86], [4.63, 3.03, 6.44], [5.32, 1.17, 0.55], [11.2, 6.07, 11.04], [6.86, 8.77, 6.23], [7.0, 8.62, 1.5], [10.25, 3.02, 6.65]]}}, "density": {"method": "The volume that VASP's r²SCAN+rVV10 gave after the learned potential's quench.", "known_error": "It was 4% from the measured density (root mean square) in 45 oxide glasses and dense films.", "g_per_cm3": 2.32}, "thermal_conductivity": {"method": "Calculated by the harmonic theory of Allen and Feldman, in r²SCAN+rVV10 without spin, by our plane-wave PAW DFT code. That relaxed the cell's atoms again at its volume, to 0.003 eV/Å, and found its force constants by perturbation theory, at 500 eV and Γ. They were interpolated to 4×4×4 wavevectors, with the long-ranged forces of the Born charges. A mode's diffusivity sums its couplings to the others by the heat flux, and we gave that sum's delta function a Gaussian's standard deviation of 1.5 meV, which is four spacings of the lower half of the modes. The modes have Bose–Einstein statistics, and the structure is frozen at every temperature. Anharmonicity, the long free paths of sound waves, any electrons' heat and a film's interfaces are left out.", "known_error": "It usually reads low, and it failed its check on films. For about 55 bulk oxide glasses at room temperature, it gave a median 0.8 of the measured value, and 0.65 to 1.1 for eight in ten. About a quarter of those were measured as diffusivities, which we multiplied by our own heat capacities. For 19 oxide and nitride films the median was 0.8 too, but that range was 0.5 to 1.6, and it predicted the changes between one laboratory's films no better than assuming none. In–Zn and In–Ga–Zn oxides read 0.45 to 0.75, and no oxide of Hf or Zr could be checked. Other temperatures are nearly unchecked, and the cold values can be much lower still, as Si₃N₄'s was at 100 K.", "at_300_k_w_per_m_k": 0.8, "along_x_y_and_z_at_300_k_w_per_m_k": [0.836, 0.781, 0.784], "by_temperature_w_per_m_k": {"100 K": 0.377, "150 K": 0.539, "200 K": 0.654, "250 K": 0.737, "300 K": 0.8, "400 K": 0.887, "500 K": 0.94, "600 K": 0.975}}, "dielectric_response": {"method": "Perturbation theory in r²SCAN+rVV10 by our DFT code, on a shifted 2×2×2 mesh, with the ions' part from the harmonic modes at Γ. One soft mode can dominate that part in a cell.", "known_error": "These weren't themselves checked against measurements. In 356 oxide cells both constants were a median 2% above those of a method in VASP, whose static constant erred by about 25% against measured oxides. That one was 1.6 to 1.8 times too high for five of nine films with much La or Zr, and only 0.4 to 0.6 of the four highest measured constants, those of Nb₂O₅, SrTa₂O₆, LaLuO₃ and a bismuth borate.", "electronic_dielectric_constant": 2.25, "static_dielectric_constant": 4.66, "mean_born_charges_e": {"Al": 2.65, "B": 2.15, "O": -1.62, "Si": 3.14}}, "run_times": ["r²SCAN+rVV10 relaxation, perturbation theory with a field and Allen–Feldman sums in our DFT code (102 atoms): 442 s on 16 vCPUs (AMD EPYC)."]}